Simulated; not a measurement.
{"formula": "BaVSe3", "space_group": "P6_3/mmc", "property": "relaxed structure and formation energy", "method": {"name": "r²SCAN", "program": "dft", "known_error": "On magnetic metals in our tests, it missed measured formation enthalpies by 0.08 eV per atom and volumes by 2% on average. Its competing phases and elements may have used one too. Put on one zero, their energies agreed within 0.13 meV per atom in nine of ten, but about one magnetic run in fifty ended in another state."}, "notes": ["A learned potential took the relaxation's first steps, and DFT finished it. No distortion of lower symmetry was looked for, except any that an order of spins or orbitals brings, so the crystal may be unstable against one.", "The hull is built from a list of measured and predicted phases of these elements, in the same method. Most of those were relaxed by a learned potential and then loosely by DFT, which in a few left the potential's cell as it was.", "In our tests the cohesive energies of 22 transition metals missed by 0.4 eV per atom on average, and a compound carries its elements' errors in proportion.", "The states at the Fermi level are averaged over about 0.1 eV.", "The formation energy is relative to bcc Ba, bcc V and trigonal Se.", "A real form can lie above another if it is made at high pressure or temperature. DFT can also misrank two forms, as r²SCAN puts rutile above anatase, and hcp Co above bcc.", "Without a U, r²SCAN can turn an insulating sulfide or selenide with moments into a metal, as r²SCAN did GaV₄S₈ in our tests, though most such metals had no gap in HSE06 either.", "r²SCAN can give a metal moments that are too large, or that the real one lacks, and can choose the wrong order."], "caution": "Some of these results are doubtful; see the notes after them.", "values": {"formation_energy_eV_per_atom": -1.455, "energy_above_hull_meV_per_atom": 21, "cohesive_energy_eV_per_atom": 4.31, "band_gap_eV": 0.0, "states_at_fermi_level_per_eV_per_atom": 0.49, "unenhanced_sommerfeld_coefficient_mJ_per_K2_per_mol_of_atoms": 1.14, "density_g_per_cm3": 5.55, "volume_Å3_per_atom": 25.44, "magnetic_order": "ferromagnetic", "kind_of_order_is_decided_in_this_method": true, "net_moment_μB_per_formula_unit": 1.01, "dimensions_of_bonding": 3, "is_polar": false, "nearest_neighbours_Å": {"V–Se": 2.52, "Ba–Se": 3.49}, "neighbours": {"Ba": "12 Se (6 at 3.49 and 6 at 3.62 Å) [BaSe₁₂ anticuboctahedron]", "V": "6 Se at 2.52 Å and 2 V at 3.01 Å [VSe₆ octahedron]", "Se": "2 V at 2.52 Å (74° apart) and 4 Ba (2 at 3.49 and 2 at 3.62 Å)"}, "lowest_mixture_of_other_formulas": [{"formula": "Ba2VSe4", "space_group": "P2_1/m", "share_of_atoms": 0.525, "formation_energy_eV_per_atom": -1.74, "structure_is_from": "Alexandria"}, {"formula": "V5Se8", "space_group": "C2/m", "share_of_atoms": 0.325, "formation_energy_eV_per_atom": -0.98, "structure_is_from": "the Materials Project"}, {"formula": "BaSe2", "space_group": "C2/c", "share_of_atoms": 0.15, "formation_energy_eV_per_atom": -1.628, "structure_is_from": "the Materials Project"}], "energy_above_that_mixture_meV_per_atom": 21}, "measured": ["Measured at an unlisted temperature: a = 6.999 Å and c = 5.862 Å (Kelber et al., Journal of Solid State Chemistry 30, 357, 1979; COD 1521756). The relaxed volume is 2.3% larger. In the measured cell, the relaxed fractional coordinates put every atom within 0.03 Å of its measured place.", "Measured: volume 24.87 Å³/atom (diffraction)."], "structure": {"cell": {"a": 6.983, "c": 6.024}, "sites": [["Ba", "2c", "1/3", "2/3", 0.25], ["V", "2a", 0, 0, 0], ["Se", "6h", 0.8333, 0.6666, 0.25]], "relaxed_in": "r²SCAN", "before_relaxation": {"source": "a measured one from the Crystallography Open Database", "space_group": "P6_3/mmc", "cell": {"a": 6.999, "c": 5.862}, "sites": [["Ba", "2c", "1/3", "2/3", 0.25], ["V", "2a", 0, 0, 0], ["Se", "6h", 0.8316, 0.6632, 0.25]]}}, "notes_on_the_results": {"notes": ["In a separate calculation of its elastic constants at 0 K, a strain lowered the structure's energy, so it came out mechanically unstable. These values are for it undistorted.", "Another structure of this formula, one from the Materials Project in space group Cmc2_1, lies 15 meV per atom below the crystal. That structure has a formation energy of −1.470 eV per atom and 25.6 Å³ per atom, and is listed with 10 atoms in its primitive cell. On its own mesh of k-points, that structure's gap is zero in r²SCAN (a full calculation may find another magnetic order, and a gap that differs by about 1 eV).", "The relaxed crystal is itself among the listed phases, one from the Materials Project, and the Materials Project or the COD lists a sample in its space group."]}, "run_times": {"relaxation_and_ground_state": ["r²SCAN single point, 10 runs (10 atoms): from 10 s (252 k-points, light settings) to 38 s (384 k-points, spin-polarised) on 4 vCPUs (AMD EPYC), summing to 3.3 min.", "r²SCAN single point, 9 runs (spin-polarised): from 12 s (10 atoms, 5×5×5 k-mesh, light settings) to 1.7 min (40 atoms, 96 k-points) on 16 vCPUs (AMD EPYC), summing to 5.2 min.", "r²SCAN relaxation, 3 runs (spin-polarised): from 15 s (10 atoms, 189 k-points, 5 steps) to 50 s (20 atoms, 72 k-points, 5 steps) on 16 vCPUs (AMD EPYC), summing to 1.7 min.", "r²SCAN single point (10 atoms, 252 k-points, spin-polarised, light settings): 48 s on 4 vCPUs (AMD EPYC).", "r²SCAN single point with band energies (10 atoms, 384 k-points, bands at 102 k-points, spin-polarised): 23 s on 16 vCPUs (AMD EPYC).", "r²SCAN single point with band energies (10 atoms, 384 k-points, bands at 3 k-points, spin-polarised): 29 s on 4 vCPUs (AMD EPYC).", "Together these used 2.3 vCPU-hours."]}}